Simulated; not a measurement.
{"formula": "CsKMnCl4", "space_group": "P2_1/m", "property": "effective masses", "method": {"name": "r²SCAN+U+rVV10 without spin–orbit coupling or phonons, as the bare bands' conductivity masses, averaged over each edge's carriers at 300 K", "program": "The DFT code and BoltzTraP2 26.3.1", "known_error": "We have no test on magnets, whose masses depend strongly on the functional and the U."}, "notes": ["A carrier's mass is the harmonic mean over directions.", "The distance to the next band is the least at one k-point, among the states within 0.1 eV of the edge.", "The moments are held in their order, which a real crystal may have lost at 300 K. Another order, even of nearly the same energy, can halve or double a heavy mass.", "Values are capped at 50 mₑ. A heavier mass is only rough, and the interpolation's noise can make it far too light.", "These masses can depend strongly on the U, and with the same U two codes differed by a quarter in one of our tests. Real carriers in such a crystal may hop as small polarons, which are left out.", "The remaining notes are on the crystal's structure and ground state.", "In our tests on five chlorides and bromides, the gap in r²SCAN with a U was up to 1.5 eV too narrow.", "r²SCAN+U+rVV10 can choose the wrong magnetic order, or give one to a crystal that really has none."], "caution": "The crystal's structure or ground state is in some doubt; see the notes after the results.", "values": {"electron_mass_mₑ": 0.72, "electron_masses_by_direction_mₑ": {"along b": 0.66, "at 14° from [101]": 0.67, "at 12° from [10−1]": 0.88}, "electron_density_of_states_mass_mₑ": 0.61, "effective_density_of_conduction_states_at_300_K_per_cm3": 1.2e+19, "conduction_bottom_at": "Γ", "distance_to_the_next_conduction_band_of_its_spin_eV": 0.11, "hole_mass_mₑ": 2.0, "hole_masses_by_direction_mₑ": {"along b": 0.7, "along a": 20, "normal to the ab plane": "over 50"}, "hole_density_of_states_mass_mₑ": 5.3, "effective_density_of_valence_states_at_300_K_per_cm3": 3.1e+20, "valence_top_at": "Γ", "distance_to_the_next_valence_band_of_its_spin_eV": 0.15}, "structure": {"cell": {"a": 6.453, "b": 7.185, "c": 10.01, "beta": 113.35}, "sites": [["Cs", "2e", 0.1567, 0.25, 0.4061], ["K", "2e", 0.3124, 0.25, 0.9737], ["Mn", "2e", 0.6769, 0.25, 0.7873], ["Cl", "2e", 0.9046, 0.25, 0.6562], ["Cl", "2e", 0.877, 0.25, 0.0427], ["Cl", "4f", 0.5594, 0.4884, 0.2624]], "relaxed_in": "r²SCAN+U+rVV10 (U = 1.7 eV on Mn)", "starting_structure": "a calculated one from the Alexandria database"}, "ground_state": {"method": "r²SCAN+U+rVV10", "program": "dft", "energy_above_hull_meV_per_atom": 53, "magnetic_order": "antiferromagnetic"}, "notes_on_the_results": {"notes": ["Holes, whose edge lies at Γ: 0.70 mₑ along b, 20.4 along a and 5400 normal to the ab plane, with a harmonic mean of 2.03. Their density-of-states mass, with all bands and valleys, is 5.33 mₑ. At the edge's own wavevector, the next band of its spin lies 0.27 eV lower. Among the states within 0.1 eV of the edge, that vertical distance falls to about 0.15 eV.", "The remaining notes are on the crystal's structure and ground state.", "The crystal's relaxation moved far from the starting structure."]}, "run_times": {"this_property": ["r²SCAN+U+rVV10 single point with band energies, 5 runs (14 atoms, 90 k-points, spin-polarised): from 34 s (bands at 45 k-points) to 3.5 min (bands at 259 k-points) on 16 vCPUs (Intel Xeon), summing to 10 min.", "BoltzTraP2, band interpolation and Boltzmann transport (14 atoms, 18 bands, 488 irreducible k-points): 10 s on 4 vCPUs (AMD EPYC).", "Together these used 2.7 vCPU-hours."]}}